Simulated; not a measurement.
{"formula": "Ag2HfF6", "space_group": "P2_1/c", "property": "band gap", "method": {"name": "HSE06, without phonons or spin–orbit coupling, but for the values that name the coupling", "program": "dft"}, "notes": ["HSE06's band edges were sought on its k-mesh, at points where the ground state's bands lie at or near their edges, and where its own levels pointed to a narrower gap. So a place that symmetry doesn't fix is usually taken from those bands, and is only rough.", "The change that spin–orbit coupling makes to the gap is from HSE06 made self-consistent with it.", "Coordinates of k are in the reciprocal axes of the conventional cell."], "caution": "The crystal's structure or ground state is in some doubt; see the notes after the results.", "structure": {"cell": {"a": 5.907, "b": 6.039, "c": 9.673, "beta": 118.43}, "sites": [["Ag", "4e", 0.3221, 0.0718, 0.7689], ["Hf", "2a", 0, 0, 0], ["F", "4e", 0.0386, 0.1036, 0.2068], ["F", "4e", 0.2427, 0.7522, 0.6068], ["F", "4e", 0.3122, 0.1788, 0.04]], "relaxed_in": "r²SCAN", "starting_structure": "a calculated one from the Alexandria database"}, "values": {"band_gap_eV": 4.41, "gap_type": "indirect", "valence_top_at": "near k = (0.33, 0, −0.33)", "conduction_bottom_at": "Γ", "least_direct_gap_eV": 4.45, "least_direct_gap_at": "Γ", "band_gap_with_spin_orbit_eV": 4.32, "least_direct_gap_with_spin_orbit_eV": 4.36}, "ground_state": {"method": "r²SCAN", "program": "dft", "energy_above_hull_meV_per_atom": 74, "band_gap_eV": 2.88, "band_gap_with_spin_orbit_eV": 2.79, "magnetic_order": "none"}, "notes_on_the_results": {"notes": ["The remaining notes are on the crystal's structure and ground state.", "The crystal lies 74 meV per atom above another structure of this formula, one built by analogy with a form of K₂HfF₆, in space group C2/c."], "on_the_method": {"known_error": "In our tests on ten ionic halides to which it gave 4 to 6 eV, HSE06 was 1.1 to 2.6 eV narrower than the measured band gap."}}, "run_times": {"this_property": ["HSE06 single point with band energies, 2 runs (18 atoms): 10 s (12 k-points, bands at 1 k-point) and 31 s (36 k-points, bands at 7 k-points) on 16 vCPUs (AMD EPYC).", "HSE06+SOC single point with band energies (18 atoms, 12 k-points, bands at 1 k-point): 59 s on 32 vCPUs (AMD EPYC).", "Together these used 42 vCPU-minutes."]}}